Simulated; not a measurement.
{"formula": "SrCaLaSbO6", "space_group": "P-1", "property": "effective masses", "method": {"name": "r²SCAN without spin–orbit coupling or phonons, as the bare bands' conductivity masses, averaged over each edge's carriers at 300 K", "program": "The DFT code and BoltzTraP2 26.3.1", "known_error": "In our tests against HSE06 with spin–orbit coupling, r²SCAN's mean masses were 8% off for the electrons of 12 semiconductors and 13% off for the holes of nine, which were mostly too light."}, "notes": ["A carrier's mass is the harmonic mean over directions.", "The distance to the next band is the least at one k-point, among the states within 0.1 eV of the edge.", "Coordinates of k are in the reciprocal axes of the conventional cell.", "The remaining notes are on the crystal's structure and ground state.", "The gap in r²SCAN is typically 20 to 30% too narrow, by our tests."], "caution": "The crystal's structure or ground state is in some doubt; see the notes after the results.", "values": {"electron_mass_mₑ": 0.79, "electron_masses_by_direction_mₑ": {"at 10° from the normal to the ab plane": 0.66, "at 12° from b": 0.83, "at 6° from the normal to the bc plane": 0.91}, "electron_density_of_states_mass_mₑ": 0.77, "effective_density_of_conduction_states_at_300_K_per_cm3": 1.7e+19, "conduction_bottom_at": "Γ", "distance_to_the_next_conduction_band_eV": 0.19, "hole_mass_mₑ": 2.5, "hole_masses_by_direction_mₑ": {"at 11° from c": 1.3, "at 11° from [1−10]": 2.6, "at 2° from [110]": 22}, "hole_density_of_states_mass_mₑ": 3.9, "effective_density_of_valence_states_at_300_K_per_cm3": 1.9e+20, "valence_top_at": "zone-boundary point k = (0.5, 0, 0.5)", "distance_to_the_next_valence_band_eV": 0.04}, "structure": {"cell": {"a": 5.789, "b": 6.016, "c": 8.366, "alpha": 90.12, "beta": 89.65, "gamma": 89.99}, "sites": [["Sr", "2i", 0.0116, 0.5503, 0.2461], ["Ca", "2i", 0.4845, 0.0462, 0.2543], ["La", "1a", 0, 0, 0], ["La", "1h", 0.5, 0.5, 0.5], ["Sb", "1b", 0, 0, 0.5], ["Sb", "1e", 0.5, 0.5, 0], ["O", "2i", 0.1224, 0.0399, 0.7233], ["O", "2i", 0.1756, 0.2714, 0.4357], ["O", "2i", 0.2151, 0.3245, 0.0387], ["O", "2i", 0.2772, 0.82, 0.4403], ["O", "2i", 0.3333, 0.7796, 0.0706], ["O", "2i", 0.4049, 0.5667, 0.7753]], "relaxed_in": "r²SCAN", "starting_structure": "a calculated one from the Materials Project"}, "ground_state": {"method": "r²SCAN", "program": "dft", "energy_above_hull_meV_per_atom": 51, "magnetic_order": "none"}, "notes_on_the_results": {"notes": ["The remaining notes are on the crystal's structure and ground state.", "Learned potentials relaxed some other structures of this formula and put them higher, and DFT didn't calculate them, so one may still be lower."]}, "run_times": {"this_property": ["r²SCAN single point with band energies, 5 runs (20 atoms, 36 k-points): from 16 s (bands at 296 k-points) to 29 s (bands at 320 k-points) on 16 vCPUs (AMD EPYC), summing to 1.8 min.", "BoltzTraP2, band interpolation and Boltzmann transport (20 atoms, 7 bands, 615 irreducible k-points): 11 s on 4 vCPUs (AMD EPYC).", "Together these used 30 vCPU-minutes."]}}